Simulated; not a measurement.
{"formula": "AlF3", "space_group": "P4/mbm", "property": "band gap", "method": {"name": "HSE06, without phonons or spin–orbit coupling, but for the values that name the coupling", "program": "dft"}, "structure": {"cell": {"a": 11.488, "c": 3.597}, "sites": [["Al", "2c", 0, 0.5, 0.5], ["Al", "8j", 0.0759, 0.208, 0.5], ["F", "2d", 0, 0.5, 0], ["F", "4h", 0.2845, 0.7845, 0.5], ["F", "8i", 0.0773, 0.2085, 0], ["F", "8j", 0.0002, 0.3446, 0.5], ["F", "8j", 0.0671, 0.8588, 0.5]], "relaxed_in": "r²SCAN", "starting_structure": "a calculated one from the Materials Project"}, "values": {"band_gap_eV": 10.1, "gap_type": "indirect", "valence_top_at": "Z", "conduction_bottom_at": "Γ", "least_direct_gap_eV": 10.46, "least_direct_gap_at": "Γ", "band_gap_with_spin_orbit_eV": 10.09}, "measured": ["Measured on AlF3 (R-3c): band gap 11.0 eV (approximate value)."], "ground_state": {"method": "r²SCAN", "program": "dft", "energy_above_hull_meV_per_atom": 15, "band_gap_eV": 8.68, "magnetic_order": "none"}, "notes_on_the_results": {"notes": ["The gap with spin–orbit coupling is HSE06's, less the 0.01 eV that the coupling takes from the gap in r²SCAN on this structure.", "The remaining notes are on the crystal's structure and ground state.", "The crystal lies 15 meV per atom above another structure of this formula, a measured one (COD 1000467) in space group R-3c."], "on_the_method": {"known_error": "In our tests on 19 halides to which it gave over 6 eV, HSE06 was 2 eV narrower than the measured gap on average."}}, "run_times": {"this_property": ["HSE06 single point with band energies (40 atoms, 12 k-points, bands at 3 k-points): 32 s on 16 vCPUs (AMD EPYC).", "r²SCAN+SOC single point with band energies (40 atoms, 20 k-points, with a search for the band edges over many further k-points): 39 s on 16 vCPUs (AMD EPYC).", "Together these used 19 vCPU-minutes.", "Of these, the runs added for a study of the band edges with spin–orbit coupling (methods run: r²SCAN+SOC) used 10 vCPU-minutes.", "A calculation may also rest on runs that weren't added for it."]}}